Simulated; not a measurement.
{"formula": "BaPtGeSi2", "space_group": "I4mm", "property": "Bader charges", "method": {"name": "r²SCAN, with Bader's analysis of the density", "program": "our DFT code", "known_error": "In our tests on over 100 crystals, our DFT code's and VASP's mean charges of an element differed by 0.01 e in the median, and by about 0.3 e at most, in perchlorates, where our DFT code's match a calculation with all the electrons."}, "notes": ["A Bader charge is not an oxidation state: in a salt it's usually smaller, and in an alloy it also counts how the atoms share the space.", "Our own script averages the atoms' charges, and gives any maximum of the density on a bond between two like atoms of a non-metal or metalloid to those atoms.", "Electrons between the atoms, as in an electride, count as an atom's unless the density has a maximum there.", "The values leave out spin–orbit coupling."], "values": {"mean_charges_e": {"Ba": 1.25, "Pt": -1.54, "Ge": -0.39, "Si": 0.34}, "mean_basin_volumes_Å3": {"Ba": 23.5, "Pt": 25.2, "Ge": 20.8, "Si": 16.4}}, "structure": {"cell": {"a": 4.462, "c": 10.275}, "sites": [["Ba", "2a", 0, 0, 0], ["Pt", "2a", 0, 0, 0.3436], ["Ge", "2a", 0, 0, 0.6052], ["Si", "4b", 0, 0.5, 0.246]], "relaxed_in": "r²SCAN", "starting_structure": "a calculated one from the Open Quantum Materials Database"}, "ground_state": {"method": "r²SCAN", "program": "our DFT code", "energy_above_hull_meV_per_atom": 49, "magnetic_order": "none"}, "run_times": {"this_property": ["Our DFT code, r²SCAN single point with Bader charges (5 atoms, 864 k-points): 18 s on 4 vCPUs (AMD EPYC)."]}}